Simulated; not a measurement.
{"formula": "CsBi4Te6", "space_group": "C2/m", "property": "relaxed structure and ground state", "method": {"name": "rVV10", "program": "VASP 6.6.1", "in_general": "The crystal is relaxed with density functional theory in VASP, a plane-wave PAW code, using rVV10, a nonlocal van der Waals functional, with spin. DFT starts from a learned potential's guess (PET-MAD or PET-OMat) where that lies near the starting structure, and from the starting structure too where the guess goes far. A few collinear magnetic orders are tried wherever a moment survives, and the relaxation keeps the starting symmetry unless such an order lowers it. All this is at 0 K, for perfectly ordered crystals, without zero-point energy, spin–orbit coupling or a Hubbard U. VASP gives the energies, forces and stresses, and our own optimiser moves the atoms and the cell, with the stress corrected for the finite cutoff.", "caveats": ["Spin–orbit coupling, which is left out, may narrow or close this gap. In our tests on 266 insulators with bismuth, pooled over methods from PBE and r²SCAN to hybrids and G₀W₀, it took 0.45 eV off the gap in the median, and up to 1.7."]}, "structure": {"cell": {"a": 52.901, "b": 4.492, "c": 14.625, "beta": 101.42}, "sites": [["Cs", "4i", 0.0544, 0, 0.0126], ["Cs", "4i", 0.3129, 0, 0.9809], ["Bi", "4i", 0.0148, 0, 0.2911], ["Bi", "4i", 0.0405, 0, 0.6411], ["Bi", "4i", 0.1358, 0, 0.2503], ["Bi", "4i", 0.1635, 0, 0.5934], ["Bi", "4i", 0.2642, 0, 0.2397], ["Bi", "4i", 0.2876, 0, 0.5897], ["Bi", "4i", 0.3846, 0, 0.2194], ["Bi", "4i", 0.4109, 0, 0.56], ["Te", "4i", 0.0804, 0, 0.2871], ["Te", "4i", 0.1054, 0, 0.6025], ["Te", "4i", 0.1251, 0, 0.9239], ["Te", "4i", 0.2022, 0, 0.2547], ["Te", "4i", 0.2251, 0, 0.5757], ["Te", "4i", 0.2393, 0, 0.9028], ["Te", "4i", 0.3239, 0, 0.2554], ["Te", "4i", 0.3462, 0, 0.5718], ["Te", "4i", 0.3783, 0, 0.8909], ["Te", "4i", 0.4417, 0, 0.2135], ["Te", "4i", 0.467, 0, 0.5338], ["Te", "4i", 0.4926, 0, 0.8568]], "relaxed_in": "rVV10", "starting_structure": "a measured one from the Crystallography Open Database", "before_relaxation": {"space_group": "C2/m", "cell": {"a": 51.68, "b": 4.385, "c": 14.458, "beta": 101.48}, "sites": [["Cs", "4i", 0.0544, 0, 0.0091], ["Cs", "4i", 0.313, 0, 0.984], ["Bi", "4i", 0.015, 0, 0.2875], ["Bi", "4i", 0.0395, 0, 0.636], ["Bi", "4i", 0.1362, 0, 0.2502], ["Bi", "4i", 0.1627, 0, 0.5917], ["Bi", "4i", 0.2647, 0, 0.2411], ["Bi", "4i", 0.2876, 0, 0.5888], ["Bi", "4i", 0.3856, 0, 0.2222], ["Bi", "4i", 0.4115, 0, 0.5632], ["Te", "4i", 0.0799, 0, 0.2845], ["Te", "4i", 0.1043, 0, 0.6001], ["Te", "4i", 0.1235, 0, 0.921], ["Te", "4i", 0.202, 0, 0.2563], ["Te", "4i", 0.2249, 0, 0.5766], ["Te", "4i", 0.2396, 0, 0.9015], ["Te", "4i", 0.3245, 0, 0.2572], ["Te", "4i", 0.3467, 0, 0.5726], ["Te", "4i", 0.3772, 0, 0.891], ["Te", "4i", 0.4426, 0, 0.2194], ["Te", "4i", 0.4678, 0, 0.5388], ["Te", "4i", 0.4924, 0, 0.8594]]}}, "values": {"volume_Å3_per_atom": 38.71, "density_g_per_cm3": 6.76, "formation_energy_eV_per_atom": -0.367, "band_gap_eV": 0.28, "least_direct_gap_eV": 0.31, "magnetic_order": "none"}, "measured": ["Measured at an unlisted temperature: a = 51.680 Å, b = 4.385 Å, c = 14.458 Å and β = 101.48° (Lin et al., Dalton Transactions, 2016; COD 7039715). The relaxed volume is 6.1% larger. In the measured cell, the relaxed fractional coordinates put every atom within 0.09 Å of its measured place."], "notes_on_the_results": {"notes": ["Relaxed CsBi₄Te₆: space group C2/m, 44 atoms in the primitive cell, 38.71 Å³ per atom, 6.76 g/cm³", "Neighbours: Cs1 has 10 Te at 3.98 to 4.24 Å. Cs2 has 9 Te at 3.83 to 4.17 Å. Bi1 and Bi2 have 5 Te at 3.09 to 3.58 Å and 1 Bi at 3.27 Å. Bi3 and Bi5 have 6 Te at 3.04 to 3.50 Å. Bi4, Bi6, Bi7 and Bi8 have 6 Te at 3.04 to 3.46 Å. Te1 has 4 Bi (1 at 3.08, 2 at 3.14 and 1 at 3.48 Å) and 1 Cs at 3.98 Å. Te2, Te5 and Te8 have 6 Bi at 3.10 to 3.58 Å. Te3, Te6 and Te9 have 2 Bi at 3.04 to 3.05 Å (95° apart) and 3 Cs at 3.83 to 4.21 Å. Te4 has 4 Bi (2 at 3.17, 1 at 3.33 and 1 at 3.50 Å) and 2 Cs at 4.06 Å. Te7 has 4 Bi (1 at 3.12, 2 at 3.13 and 1 at 3.35 Å) and 1 Cs at 3.94 Å. Te10 has 3 Bi (1 at 3.04 and 2 at 3.11 Å) and 2 Cs at 4.04 Å. Te11 has 5 Bi (1 at 3.07, 2 at 3.37 and 2 at 3.40 Å). Te12 has 2 Bi at 3.09 Å (93° apart) and 4 Cs (2 at 4.09 and 2 at 4.24 Å).", "DFT ends in this structure both from the starting structure and from a learned potential's guess.", "Formation energy: −0.367 eV per atom, from bcc Cs (space group Im-3m), rhombohedral Bi (space group R-3m) and trigonal Te (space group P3_121).", "Magnetism: no moments survive from a start with parallel spins.", "Band gap (rVV10): 0.28 eV, indirect, from Γ to a point near k = (0.13, 0, −0.13). At their nearest, the two edges' k-points lie 0.06 Å⁻¹ apart. The least direct gap is 0.31 eV, at a point near k = (0.43, 0, −0.03). Spin–orbit coupling, which is left out, may narrow or close this gap. In our tests on 266 insulators with bismuth, pooled over methods from PBE and r²SCAN to hybrids and G₀W₀, it took 0.45 eV off the gap in the median, and up to 1.7. Here k is in the reciprocal axes of the conventional cell."]}, "run_times": {"this_calculation": ["The learned potential PET-MAD, first guess at the structure, which DFT may not use (44 atoms): 12 s on 4 vCPUs (AMD EPYC).", "VASP, rVV10 single point, 2 runs (44 atoms, 10 k-points, spin-polarised, light settings): 17 to 20 min each on 32 vCPUs (Intel Xeon).", "The learned potential PET-OMat, finite-difference Hessian to precondition DFT's relaxation, 3 runs (44 atoms): 13 to 20 s each on 4 vCPUs, summing to 48 s.", "VASP, rVV10 relaxation, 3 runs (44 atoms): from 64 min (10 k-points, 6 steps) to 2.6 h (10 k-points, 9 steps) on 32 vCPUs, summing to 5.6 h.", "VASP, rVV10 single point with band energies (44 atoms, 40 k-points, bands at 127 k-points): 2.7 h on 32 vCPUs (Intel Xeon).", "Together these used 286 vCPU-hours."]}}